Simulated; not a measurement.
{"formula": "Ca2TaN3", "space_group": "Cmc2_1", "property": "dielectric response", "method": {"name": "r²SCAN perturbation theory, at 0 K", "program": "dft", "known_error": "In our tests against measurements, in r²SCAN, electronic permittivities over 5, in transition metals' compounds, were typically 16% too high (12 crystals), and static ones under 20 in those compounds were 13% off (10, mostly measured at room temperature)."}, "notes": ["The indices and the reflectance, at normal incidence, hold well below the gap and above the vibrations, and the polarisability is by Clausius and Mossotti's relation. A single permittivity is a mean over directions, and the single index and the reflectance follow from the mean electronic permittivity. The principal indices are listed lowest first, and the birefringence is their spread.", "Tensors have x along a and y in the plane of a and b, and a Born tensor is that of the atom at its site's listed position, with a row for each direction of the field. An element's sites are numbered in the structure's order.", "The listed frequencies are harmonic, at Γ and transverse, with each degenerate set given once. Stability away from Γ wasn't calculated.", "The static permittivity is for a cell that keeps its shape, so it leaves out any part from a piezoelectric strain.", "The values leave out spin–orbit coupling.", "The remaining notes are on the crystal's structure and ground state.", "The gap in r²SCAN is typically 20 to 30% too narrow, by our tests.", "With spin–orbit coupling a gap in r²SCAN is usually too narrow, so it needn't be nearer the real one than the gap without."], "caution": "Some of these results are doubtful; see the notes after them.", "values": {"static_permittivity": 10.5, "electronic_permittivity": 5.01, "ionic_permittivity": 5.5, "refractive_index": 2.24, "principal_refractive_indices": [2.215, 2.23, 2.273], "birefringence": 0.058, "reflectance_below_the_gap": 0.146, "electronic_polarisability_Å3_per_formula_unit": 13.3, "static_permittivity_tensor": [[9.47, 0, 0], [0, 9.2, 0], [0, 0, 12.9]], "electronic_permittivity_tensor": [[4.97, 0, 0], [0, 4.91, 0], [0, 0, 5.16]], "born_charges_e": [{"site": "Ca", "mean": 2.27, "tensor": [[2.32, 0.27, 0.02], [-0.23, 2.24, 0.03], [-0.11, 0.08, 2.25]]}, {"site": "Ta", "mean": 3.6, "tensor": [[3.51, 0, 0], [0, 3.43, -0.65], [0, 0.35, 3.85]]}, {"site": "N1", "mean": -2.75, "tensor": [[-1.14, 0, 0], [0, -3.03, 1.06], [0, 1.0, -4.06]]}, {"site": "N2", "mean": -2.69, "tensor": [[-3.5, 0.84, -0.26], [1.13, -2.44, 0.21], [-0.28, 0.12, -2.14]]}], "infrared_active_frequencies_cm-1": [155, 177, 181, 188, 205, 230, 244, 247, 276, 276, 279, 319, 328, 376, 388, 416, 437, 446, 526, 589, 655, 671, 674, 813, 854], "permittivity_that_each_adds": [0.09, 0.08, 0.15, 0.77, 0.09, 0.25, 0.13, 0.07, 0.13, 0.04, 0.08, 0.06, 0.98, 0.02, 0.21, 0.21, 0.0, 0.16, 0.25, 0.23, 0.49, 0.36, 0.65, 0.01, 0.0], "other_optical_frequencies_cm-1": [143, 184, 220, 233, 304, 389, 426, 671], "highest_polar_longitudinal_frequency_cm-1": 854}, "structure": {"cell": {"a": 11.34, "b": 6.696, "c": 5.123}, "sites": [["Ca", "8b", 0.1648, 0.1637, 0], ["Ta", "4a", 0, 0.3408, 0.4668], ["N", "4a", 0, 0.3747, 0.0876], ["N", "8b", 0.1428, 0.1914, 0.5249]], "relaxed_in": "r²SCAN", "starting_structure": "a calculated one from the Alexandria database"}, "ground_state": {"method": "r²SCAN", "program": "dft", "energy_above_hull_meV_per_atom": 0, "magnetic_order": "none"}, "notes_on_the_results": {"notes": ["The k-mesh may be coarse for the vibrations. It wasn't refined further, since a small error in their forces would change the static permittivity by under 4%.", "Of the 5.50 that the ions add to the mean permittivity, 0.98 comes from the vibration at 328 cm⁻¹ (kinetic energy 88% N), 0.77 from that at 188 cm⁻¹ (63% Ca and 35% Ta) and 0.65 from that at 674 cm⁻¹ (91% N). The lowest vibration that adds 0.1 or more is at 181 cm⁻¹ (49% Ca and 43% Ta), and adds 0.15. The polar vibrations' mean frequency, weighted by what each adds and taken over inverse squares, is 299 cm⁻¹. That leaves out those under 177 cm⁻¹, which together add only 0.09.", "The lowest optical vibration's kinetic energy is 82% Ta, and the highest one's 100% N."]}, "run_times": {"this_property": ["r²SCAN DFPT Γ-point phonons, permittivity and Born charges with their ground state (12 atoms, 48 k-points, further k-points of its own for the field's response): 22 s on 16 vCPUs (AMD EPYC)."]}}